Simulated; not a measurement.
{"title": "The residual resistivity of Rh (fcc) with Zn on sites of Rh, 2.9 for each 100 of all its sites", "composition, at.%": {"Rh": 97.1, "Zn": 2.9}, "the perfect crystal": "Rh (fcc), Fm-3m (225)", "series": ["The residual resistivity of Rh (fcc) with Zn on sites of Rh", "The residual resistivity of Rh (fcc) with defects, about 3 for each 100 of all the crystal's sites", "The residual resistivity of metals with Zn on sites of the host, about 3 for each 100 of all the crystal's sites"], "method": "The Kubo–Greenwood formula, summed by our own script on the levels and velocities of plane-wave PAW DFT in VASP 6.6.1, in r²SCAN, PBEsol and LDA, all on structures that PBEsol relaxed at 400 eV on 2×2×2 k-points. Each method has one self-consistent run on each cell, on 8 other inequivalent k-points, at 400 eV, with a Gaussian smearing of 0.1 eV and the PBE PAW datasets Zn and Rh. The runs have no spin, and no moments were tried. A periodic cell conducts perfectly by itself, so each one's conductivity, as a mean over directions, was summed with an added scattering rate η of 0.1 to 0.5 eV (a Lorentzian's half width), and fitted to 1/(ρ + aη) + cη. The result is the cells' mean ρ, and the extrapolation is our own. The atoms are at rest, so it leaves out phonons, as well as grain boundaries, surfaces, spin–orbit coupling and localisation beyond the cell.", "structures found by": "Three supercells of different shapes each had 208 Rh sites. In each, 6 random Rh atoms were replaced by Zn. Each cell was shaken and relaxed on the learned potential PET-MAD, and PBEsol then relaxed its atoms and its cell. The disorder is frozen in, and wasn't annealed. We didn't calculate whether the crystal would hold so much, or would hold it in this form, so a real film may instead have other defects, clusters or a second phase.", "our tests": "We compared about 680 of our results with about 3 defects for each 100 sites, in PBEsol, with the dilute limit by another method and program, which they needn't match exactly. In hosts with ample carriers, about 530 defects with no spin gave a median of 0.99 times that limit, with four fifths between 0.78 and 1.22 times, and all between 0.3 and 2.5. Another 70 weak scatterers, whose limit is under 5 µΩ·cm, gave 0.8 to 2.3 times, and 34 that were run with spin 0.2 to 1.9. In semimetals and other hosts with few carriers, 46 gave 0.1 to 3.3 times. That leaves out the cases that we call unresolved and ten whose guests lay in another place, and no larger amount was compared. The functionals share these errors, so their spread is no bound on them.", "lab check": "This method narrowly passed its lab check on crystals. r²SCAN (or PBEsol, for three with moments) was off by a factor of 1.32 on average, where our limit for passing is 1.35, against the measured residual resistivities of 21 crystals with 2 to 26% of vacancies or solutes. It gave 0.6 to 1.3 times the measured value, but 3.5 times for one nitride whose perfect crystal is unstable. It put in the right order all ten pairs that differ only in amount, and whose measured values differ by over 20%. None had interstitials or exchanged atoms, and none was of NiAl, TiN, Ru, Mo, Rh or Ir.", "results": {"r²SCAN": {"the residual resistivity, in µΩ·cm": 8.9, "the same from each cell alone, µΩ·cm": [8.4, 8.7, 9.8], "the same from η of 0.2 to 0.6 eV, µΩ·cm": 9.5, "the same for the perfect crystal, which should give zero, µΩ·cm": 0.3, "states at the Fermi level, per eV and atom": 1.2, "the perfect crystal's states there": 1.1}, "PBEsol": {"the residual resistivity, in µΩ·cm": 9.2, "the same from each cell alone, µΩ·cm": [8.6, 9.1, 9.9], "the same from η of 0.2 to 0.6 eV, µΩ·cm": 9.8, "the same for the perfect crystal, which should give zero, µΩ·cm": 0.3, "states at the Fermi level, per eV and atom": 1.2, "the perfect crystal's states there": 1.2}, "LDA": {"the residual resistivity, in µΩ·cm": 9.1, "the same from each cell alone, µΩ·cm": [8.5, 9.1, 9.8], "the same from η of 0.2 to 0.6 eV, µΩ·cm": 9.8, "the same for the perfect crystal, which should give zero, µΩ·cm": 0.3, "states at the Fermi level, per eV and atom": 1.2, "the perfect crystal's states there": 1.2}}, "the methods' range, as % of their mean": 3, "the resistivity over the number of defects for each 100 of all the sites, µΩ·cm": {"r²SCAN": 3.1, "PBEsol": 3.2, "LDA": 3.2}, "each element's rough share of the states at the Fermi level within the atoms' spheres, in r²SCAN, %": {"Rh": 100, "Zn": 0}, "the relaxed cells, in PBEsol": {"density, g/cm³": 12.6, "the perfect crystal's density, g/cm³": 12.7, "swelling over the perfect crystal with as many sites, % by volume (unsure by 0.5 points or more)": -0.1, "the largest principal strain of any cell against the perfect crystal, at equal volumes, % (unsure by up to 2 points)": 0.1, "rms move of the atoms from their sites, Å": 0.01, "shortest and typical distance from an atom of the first element to the nearest of the second, Å": {"Zn–Zn": [2.67, 4.15], "Zn–Rh": [2.66, 2.66], "Rh–Rh": [2.64, 2.66]}}, "the first cell": {"vectors, Å": [[3.778, -9.431, 9.437], [3.774, -7.554, -11.332], [13.202, 5.655, 0.004]], "atoms, Å": [["Zn", 15.09, -0.01, -3.78], ["Zn", 11.32, -7.55, 7.55], ["Zn", 3.78, -1.88, -1.89], ["Zn", 11.31, 1.89, 1.89], ["Zn", 3.78, 0.0, 0.0], ["Zn", 3.77, -1.89, 1.89], ["Rh", 16.99, -3.78, -9.44], ["Rh", 16.99, -5.68, -7.55], ["Rh", 16.98, -7.56, -5.67], ["Rh", 15.09, -11.33, -3.79], ["Rh", 16.98, -9.45, -3.78], ["Rh", 18.87, -7.57, -3.77], ["Rh", 15.09, -13.21, -1.89], ["Rh", 16.97, -11.34, -1.89], ["Rh", 18.87, -9.45, -1.89], ["Rh", 11.33, -5.67, -9.45], ["Rh", 13.19, -3.78, -9.44], ["Rh", 15.09, -1.91, -9.44], ["Rh", 9.44, -9.45, -7.55], ["Rh", 11.32, -7.55, -7.56], ["Rh", 13.2, -5.67, -7.55], ["Rh", 15.1, -3.79, -7.56], ["Rh", 9.43, -11.33, -5.67], ["Rh", 11.32, -9.44, -5.67], ["Rh", 13.2, -7.55, -5.67], ["Rh", 15.09, -5.67, -5.67], ["Rh", 16.98, -3.78, -5.66], ["Rh", 9.44, -13.21, -3.78], ["Rh", 11.32, -11.33, -3.78], ["Rh", 13.2, -9.44, -3.78], ["Rh", 15.09, -7.56, -3.78], ["Rh", 16.98, -5.67, -3.78], ["Rh", 9.44, -15.09, -1.9], ["Rh", 11.33, -13.22, -1.89], ["Rh", 13.21, -11.33, -1.89], ["Rh", 15.09, -9.44, -1.89], ["Rh", 16.98, -7.56, -1.89], ["Rh", 15.09, -11.32, 0.0], ["Rh", 16.98, -9.44, 0.0], ["Rh", 18.87, -7.56, 0.0], ["Rh", 5.66, -7.56, -9.45], ["Rh", 7.54, -5.67, -9.43], ["Rh", 9.43, -3.78, -9.44], ["Rh", 5.65, -9.44, -7.55], ["Rh", 7.55, -7.55, -7.55], ["Rh", 9.44, -5.67, -7.56], ["Rh", 11.32, -3.78, -7.55], ["Rh", 13.21, -1.9, -7.55], ["Rh", 15.08, -0.01, -7.54], ["Rh", 5.66, -11.33, -5.67], ["Rh", 7.55, -9.44, -5.68], ["Rh", 9.43, -7.55, -5.67], ["Rh", 11.32, -5.67, -5.66], ["Rh", 13.21, -3.78, -5.67], ["Rh", 15.1, -1.9, -5.67], ["Rh", 7.54, -11.32, -3.79], ["Rh", 9.44, -9.45, -3.78], ["Rh", 11.32, -7.55, -3.77], ["Rh", 13.21, -5.66, -3.78], ["Rh", 15.1, -3.77, -3.78], ["Rh", 7.55, -13.21, -1.89], ["Rh", 9.43, -11.33, -1.89], ["Rh", 11.32, -9.44, -1.89], ["Rh", 13.21, -7.55, -1.89], ["Rh", 15.09, -5.67, -1.89], ["Rh", 16.98, -3.78, -1.89], ["Rh", 7.55, -15.1, 0.0], ["Rh", 9.44, -13.21, 0.0], ["Rh", 11.32, -11.33, -0.01], ["Rh", 13.22, -9.44, 0.0], ["Rh", 15.09, -7.55, 0.0], ["Rh", 16.98, -5.67, 0.0], ["Rh", 13.2, -11.32, 1.89], ["Rh", 15.09, -9.44, 1.88], ["Rh", 16.97, -7.55, 1.89], ["Rh", 3.78, -7.55, -7.55], ["Rh", 5.67, -5.67, -7.56], ["Rh", 7.55, -3.77, -7.55], ["Rh", 5.66, -7.55, -5.67], ["Rh", 7.55, -5.66, -5.66], ["Rh", 9.44, -3.78, -5.66], ["Rh", 11.32, -1.89, -5.66], ["Rh", 13.2, -0.01, -5.67], ["Rh", 5.66, -9.44, -3.78], ["Rh", 7.55, -7.55, -3.78], ["Rh", 9.45, -5.66, -3.78], ["Rh", 11.32, -3.77, -3.77], ["Rh", 13.21, -1.9, -3.78], ["Rh", 5.67, -11.33, -1.89], ["Rh", 7.55, -9.44, -1.89], ["Rh", 9.43, -7.55, -1.89], ["Rh", 11.32, -5.67, -1.89], ["Rh", 13.2, -3.78, -1.89], ["Rh", 15.09, -1.9, -1.88], ["Rh", 7.55, -11.32, 0.0], ["Rh", 9.44, -9.44, 0.0], ["Rh", 11.32, -7.55, 0.0], ["Rh", 13.21, -5.66, 0.0], ["Rh", 15.09, -3.78, 0.0], ["Rh", 7.55, -13.21, 1.89], ["Rh", 9.43, -11.32, 1.89], ["Rh", 11.32, -9.43, 1.88], ["Rh", 13.21, -7.55, 1.89], ["Rh", 15.1, -5.66, 1.89], ["Rh", 16.98, -3.77, 1.89], ["Rh", 13.21, -9.44, 3.78], ["Rh", 15.09, -7.55, 3.77], ["Rh", 16.98, -5.67, 3.77], ["Rh", 3.78, -5.66, -5.67], ["Rh", 5.65, -3.78, -5.66], ["Rh", 7.55, -1.9, -5.68], ["Rh", 3.78, -7.55, -3.77], ["Rh", 5.65, -5.66, -3.78], ["Rh", 7.54, -3.78, -3.78], ["Rh", 9.43, -1.89, -3.77], ["Rh", 11.32, -0.01, -3.77], ["Rh", 13.2, 1.88, -3.77], ["Rh", 5.66, -7.55, -1.89], ["Rh", 7.55, -5.67, -1.89], ["Rh", 9.43, -3.78, -1.89], ["Rh", 11.33, -1.89, -1.89], ["Rh", 13.2, -0.01, -1.88], ["Rh", 5.66, -9.44, 0.0], ["Rh", 7.55, -7.56, -0.01], ["Rh", 9.43, -5.66, 0.0], ["Rh", 11.32, -3.77, 0.0], ["Rh", 13.21, -1.89, 0.0], ["Rh", 15.09, -0.01, -0.01], ["Rh", 5.66, -11.32, 1.88], ["Rh", 7.55, -9.44, 1.89], ["Rh", 9.43, -7.54, 1.89], ["Rh", 11.32, -5.66, 1.89], ["Rh", 13.21, -3.78, 1.89], ["Rh", 15.09, -1.9, 1.89], ["Rh", 7.55, -11.32, 3.78], ["Rh", 9.44, -9.43, 3.77], ["Rh", 11.32, -7.55, 3.78], ["Rh", 13.21, -5.66, 3.77], ["Rh", 15.1, -3.78, 3.78], ["Rh", 13.21, -7.55, 5.66], ["Rh", 15.1, -5.66, 5.67], ["Rh", 16.98, -3.78, 5.66], ["Rh", 5.67, -13.2, 3.77], ["Rh", 3.77, -3.78, -3.77], ["Rh", 5.67, -1.89, -3.79], ["Rh", 7.53, -0.01, -3.78], ["Rh", 3.78, -5.66, -1.89], ["Rh", 5.66, -3.78, -1.89], ["Rh", 7.54, -1.88, -1.89], ["Rh", 9.43, -0.01, -1.89], ["Rh", 11.31, 1.88, -1.88], ["Rh", 13.21, 3.76, -1.88], ["Rh", 3.78, -7.55, -0.01], ["Rh", 5.67, -5.66, 0.0], ["Rh", 7.55, -3.78, 0.0], ["Rh", 9.43, -1.89, 0.0], ["Rh", 11.32, 0.0, 0.0], ["Rh", 13.2, 1.88, 0.0], ["Rh", 5.67, -7.55, 1.89], ["Rh", 7.54, -5.67, 1.88], ["Rh", 9.43, -3.78, 1.89], ["Rh", 11.32, -1.88, 1.89], ["Rh", 13.21, -0.01, 1.89], ["Rh", 5.66, -9.44, 3.77], ["Rh", 7.55, -7.55, 3.77], ["Rh", 9.44, -5.66, 3.77], ["Rh", 11.32, -3.77, 3.77], ["Rh", 13.21, -1.89, 3.78], ["Rh", 15.09, -0.01, 3.78], ["Rh", 5.66, -11.33, 5.65], ["Rh", 7.55, -9.43, 5.66], ["Rh", 9.43, -7.55, 5.66], ["Rh", 11.32, -5.66, 5.66], ["Rh", 13.21, -3.79, 5.66], ["Rh", 15.09, -1.89, 5.67], ["Rh", 13.21, -5.65, 7.55], ["Rh", 15.1, -3.77, 7.55], ["Rh", 1.89, -3.78, -1.89], ["Rh", 5.66, 0.0, -1.89], ["Rh", 3.77, -3.79, 0.0], ["Rh", 5.67, -1.89, 0.0], ["Rh", 7.53, -0.01, 0.01], ["Rh", 9.43, 1.89, 0.0], ["Rh", 11.32, 3.78, 0.0], ["Rh", 3.77, -5.65, 1.88], ["Rh", 5.67, -3.77, 1.89], ["Rh", 7.53, -1.9, 1.89], ["Rh", 9.43, -0.01, 1.88], ["Rh", 3.78, -7.54, 3.77], ["Rh", 5.66, -5.66, 3.78], ["Rh", 7.55, -3.78, 3.78], ["Rh", 9.43, -1.89, 3.77], ["Rh", 11.32, -0.01, 3.79], ["Rh", 5.67, -7.55, 5.66], ["Rh", 7.55, -5.66, 5.66], ["Rh", 9.43, -3.78, 5.66], ["Rh", 11.32, -1.89, 5.67], ["Rh", 5.66, -9.43, 7.55], ["Rh", 7.56, -7.55, 7.54], ["Rh", 9.43, -5.66, 7.55], ["Rh", 1.88, -1.89, 0.0], ["Rh", 5.66, 1.89, 0.01], ["Rh", 1.88, -3.78, 1.88], ["Rh", 5.67, 0.0, 1.89], ["Rh", 3.77, -3.78, 3.78], ["Rh", 3.78, -5.67, 5.67], ["Rh", 3.78, -7.54, 7.55], ["Rh", 0.01, 0.0, 0.0]]}, "run_times": ["relaxations with the learned potential PET-MAD, and not DFT, 4 runs (208 atoms): 22 to 39 s each on 4 vCPUs (AMD EPYC, Intel Xeon).", "PBEsol relaxation, in VASP, 4 runs (208 atoms): 1,470 to 3,115 s each on 32 vCPUs (AMD EPYC, Intel Xeon).", "r²SCAN single point with optical matrix elements, in VASP, 6 runs (208 atoms): 2,583 to 5,989 s each on 32 vCPUs (AMD EPYC, Intel Xeon).", "PBEsol single point with optical matrix elements, in VASP, 6 runs (208 atoms): 1,540 to 9,572 s each on 32 vCPUs (AMD EPYC, Intel Xeon).", "LDA single point with optical matrix elements, in VASP, 6 runs (208 atoms): 1,987 to 6,809 s each on 32 vCPUs (AMD EPYC, Intel Xeon)."]}